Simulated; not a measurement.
{"formula": "Pd3Ge2", "space_group": "Cmcm", "property": "Bader charges", "method": {"name": "r²SCAN, with Bader's analysis of the density", "program": "our DFT code", "known_error": "In our tests on over 100 crystals, our DFT code's and VASP's mean charges of an element differed by 0.01 e in the median, and by about 0.3 e at most, in perchlorates, where our DFT code's match a calculation with all the electrons."}, "notes": ["A Bader charge is not an oxidation state: in a salt it's usually smaller, and in an alloy it also counts how the atoms share the space.", "Our own script averages the atoms' charges, and gives any maximum of the density on a bond between two like atoms of a non-metal or metalloid to those atoms.", "Electrons between the atoms, as in an electride, count as an atom's unless the density has a maximum there."], "caution": "The crystal's structure or ground state is in some doubt; see the notes after the results.", "values": {"mean_charges_e": {"Pd": -0.28, "Ge": 0.42}, "mean_basin_volumes_Å3": {"Pd": 16.8, "Ge": 14.3}}, "structure": {"cell": {"a": 3.279, "b": 12.537, "c": 7.695}, "sites": [["Pd", "4c", 0, 0.464, 0.25], ["Pd", "8f", 0, 0.341, 0.5564], ["Ge", "4a", 0, 0, 0], ["Ge", "4c", 0, 0.2594, 0.25]], "relaxed_in": "r²SCAN", "starting_structure": "a calculated one from the Open Quantum Materials Database"}, "ground_state": {"method": "r²SCAN", "program": "our DFT code", "energy_above_hull_meV_per_atom": 40, "magnetic_order": "none"}, "notes_on_the_results": {"notes": ["The remaining notes are on the crystal's structure and ground state.", "Another structure of this formula, one built by analogy with a form of Pt₃Ge₂, in space group Pnma, lies 5 meV per atom below the crystal."]}, "run_times": {"this_property": ["Our DFT code, r²SCAN single point with Bader charges (10 atoms, 600 k-points): 37 s on 4 vCPUs (AMD EPYC)."]}}